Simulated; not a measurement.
{"formula": "Ca2HfZrAs4", "space_group": "P2/m", "property": "electric field gradients and quadrupole couplings", "method": {"name": "r²SCAN", "program": "dft", "known_error": "In our tests on 74 crystals, 83 quadrupole couplings of various elements lay typically 10% from the measured ones, and within 25% four times in five, though small ones can be far off."}, "notes": ["The gradients are for atoms at rest. Vzz is the tensor's principal value of largest size. A coupling is the size of eQVzz/h, for the isotope's tabulated quadrupole moment Q (Stone, IAEA, INDC(NDS)-0833, 2021). A site's number counts its element's sites in the structure's order.", "Spin–orbit coupling is left out, which can move the gradients at and beside Hf. In our tests it moved some heavy elements' by next to nothing, and Bi's in Bi₂Se₃ by over half."], "caution": "Some of these results are doubtful; see the notes after them.", "values": {"sites": {"Ca1": {"Vzz_1e21_V_per_m2": -0.08, "asymmetry": 0.02, "isotope": "43Ca", "quadrupole_coupling_size_MHz": 0.074, "highest_NQR_line_MHz": 0.016}, "Ca2": {"Vzz_1e21_V_per_m2": -0.1, "asymmetry": 0.05, "isotope": "43Ca", "quadrupole_coupling_size_MHz": 0.094, "highest_NQR_line_MHz": 0.02}, "Hf": {"Vzz_1e21_V_per_m2": -4.75, "asymmetry": 0.07, "isotope": "177Hf", "quadrupole_coupling_size_MHz": 387, "highest_NQR_line_MHz": 82.9}, "Zr": {"Vzz_1e21_V_per_m2": -2.03, "asymmetry": 0.04, "isotope": "91Zr", "quadrupole_coupling_size_MHz": 8.63, "highest_NQR_line_MHz": 2.59}, "As1": {"Vzz_1e21_V_per_m2": -1.56, "asymmetry": 0.09, "Vzz_axis": "at 57° to its shortest bond (to Hf)", "isotope": "75As", "quadrupole_coupling_size_MHz": 11.7, "highest_NQR_line_MHz": 5.88}, "As2": {"Vzz_1e21_V_per_m2": -1.57, "asymmetry": 0.07, "Vzz_axis": "at 58° to its shortest bond (to Hf)", "isotope": "75As", "quadrupole_coupling_size_MHz": 11.8, "highest_NQR_line_MHz": 5.91}}}, "structure": {"cell": {"a": 6.848, "b": 3.953, "c": 7.15, "beta": 108.61}, "sites": [["Ca", "1a", 0, 0, 0], ["Ca", "1e", 0.5, 0.5, 0], ["Hf", "1f", 0, 0.5, 0.5], ["Zr", "1g", 0.5, 0, 0.5], ["As", "2m", 0.2395, 0, 0.7245], ["As", "2n", 0.2562, 0.5, 0.2744]], "relaxed_in": "r²SCAN", "starting_structure": "a calculated one from the Alexandria database"}, "ground_state": {"method": "r²SCAN", "program": "dft", "energy_above_hull_meV_per_atom": 1, "magnetic_order": "none"}, "notes_on_the_results": {"notes": ["By Löwdin's projections, As1's p orbital along the axis of Vzz holds 1.37 electrons, and the two across it 1.35 each on average; As2's p orbital along the axis of Vzz holds 1.37 electrons, and the two across it 1.34 each on average. These counts move charge from anions to cations, so they compare only between sites with like neighbours, and to about 0.03 electron. In our tests an imbalance of under 0.2 electron followed the gradient poorly.", "At Ca1, Ca2, Hf and Zr, a coarser mesh of k-points may change the gradient by up to a quarter, or by 0.04 × 10²¹ V/m² where it is small."]}, "run_times": {"this_property": ["r²SCAN single point with electric field gradients, 2 runs (8 atoms): 18 s (1,008 k-points) and 35 s (2,112 k-points) on 16 vCPUs (AMD EPYC).", "r²SCAN single point (8 atoms, 480 k-points): 16 s on 16 vCPUs (AMD EPYC).", "Together these used 18 vCPU-minutes."]}}